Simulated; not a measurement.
{"material": "amorphous SiO₂/largely crystalline HfO₂ with an oxide layer of 75% Lu and 25% Gd", "family": "dipole layers between amorphous silica and largely crystalline hafnia", "design": {"dopant": "Lu", "codopant": "Gd", "share": 25}, "added_cations_1e14_per_cm2": {"Gd": 1.81, "Lu": 5.44}, "method": "Learned potentials made this structure. NEP89 quenched the two films, and PET-MAD relaxed them, and then, with every mass set to 25 u, melted the middle of the stack at 5000 K, held it at 3200 K for 4.5 ps, cooled it to 1400 K in 9 ps and then to 100 K, and relaxed it. r²SCAN in VASP at 420 eV (PAW, Γ point, dipole correction) then relaxed it for up to 12 steps, towards 0.12 eV/Å. Atoms tagged 0 stayed where the potentials put them, and those tagged 2 moved as one body. A threshold shift is the vacuum step of a blank, which is the same stack with a layer of HfO₂, less this stack's. The learned potential is poor for open 4f shells, so it melted Y in place of Gd, and only the DFT relaxation tells the two apart. There Gd is trivalent, with its 4f electrons held in the core, so their levels are left out of the gap. Our DFT code has no PAW file of Eu, Gd or Yb with 4f in the core, so VASP calculated these cells. The undoped ones are our DFT code's.", "check_against_measurements": "This method missed its check: for six elements, differences between mean shifts were 0.32 V off, where 0.25 was allowed and predicting no change gives 0.44. That supports a large change's direction, and not its size. The other quantities are unchecked. Measured with Gd alone, in other stacks: about −0.35 V from a cap of unknown dose, though +0.11 V without the gate's silicon overlayer (Caraveo-Frescas et al., Applied Physics Letters, 2012). No measured shift was compared for Lu.", "limits": "There is no silicon channel, gate metal or fixed charge, and the layer was put at the interface by hand. The potentials have no explicit long-range electrostatics. PET-MAD's energies favour large dipoles more than r²SCAN's do, so it probably exaggerates differences between layers. The slab's free faces can set its gap. The melt's height is fixed by an assumed volume for each oxide, which the added thickness mostly repeats.", "note": "This is one small glass. Its step scatters from glass to glass by 0.6 to 1.2 V, depending on the layer, so only the mean of many is a prediction. A state's shares are of its weight inside VASP's PAW spheres, and another division would give other shares.", "zero_of_the_shifts": "The blank only adds HfO₂ to HfO₂, which should shift nothing, yet its vacuum step lies 0.26 ± 0.05 V from that of the stack with no layer, for an unknown cause. So the zero of these shifts is unsure by about that much, and those from the blank were mostly more negative than the measured ones.", "threshold_shift_of_all_cells_V": {"mean": -0.373, "standard_error": 0.072, "cells": 128, "mean_from_the_stack_with_no_layer": -0.108}, "r2SCAN": {"vacuum_step_hafnia_less_silica_eV": -1.769, "slab_gap_eV": 4.05, "highest_filled_state_shares": {"Si": 0.0, "O": 0.9, "Hf": 0.03, "Lu": 0.05, "Gd": 0.02}, "lowest_empty_state_shares": {"Si": 0.0, "O": 0.15, "Hf": 0.85, "Lu": 0.0, "Gd": 0.0}, "threshold_shift_V": 0.229, "largest_force_left_eV_per_angstrom": 0.164, "dopants": {"Gd": {"effective_coordination_number": 5.48, "oxygen_bond_angstrom": 2.328, "share_of_its_oxygens_on_Si": 0.15, "share_of_its_oxygens_on_Hf": 0.85}, "Lu": {"effective_coordination_number": 4.95, "oxygen_bond_angstrom": 2.185, "share_of_its_oxygens_on_Si": 0.6, "share_of_its_oxygens_on_Hf": 0.48}}, "Si_O_Si_bridges": 38, "oxygens_on_one_Si": 20, "O_O_bonds": 0}, "structure_from_the_learned_potentials": {"cell_angstrom": [10.5, 10.5, 30.0], "elements": "Si O Si O O O O Si Si Si O Si Si O O O O O Si O O O Si Si O O Si O O Si Si O Si O O O O O Si O O Si O O O O O Si Si O O O O Si Si O O O O O O Si Si O O O O Si O Si O O O Hf Hf O Hf Hf O Hf Hf O O O O O O O O O Hf Hf Hf O O O O O O O Hf Hf Hf Hf O O O O Hf O O O Hf O O Hf O O O O O Hf O O O O O Hf O O O O Hf O Hf Hf Hf Hf O O O O O Hf Lu Gd Lu O O O O O O Lu Gd Lu O O O O O Lu Lu O", "tags": "11111001000011011001110101010110000100111000010100101100000111001011101122211121121121111122211112121112121211111212221211212212111211111211122111111111111111111111", "positions_angstrom": [[7.279, 6.783, 10.31], [0.031, 5.023, 11.073], [1.939, 7.385, 12.633], [3.276, 2.16, 12.821], [1.815, 0.676, 10.444], [4.228, 0.771, 6.358], [3.615, 0.023, 8.712], [10.376, 6.541, 10.495], [8.544, 1.323, 6.473], [1.654, 8.799, 6.978], [7.317, 7.693, 6.455], [6.32, 3.353, 6.51], [5.457, 7.8, 17.351], [5.458, 3.498, 12.426], [10.498, 6.438, 8.899], [5.752, 9.037, 18.409], [7.116, 3.304, 10.435], [3.289, 8.769, 6.809], [4.272, 9.977, 7.327], [7.234, 0.386, 10.096], [1.426, 6.703, 16.029], [5.651, 8.988, 13.758], [1.027, 1.058, 6.189], [5.774, 3.106, 9.504], [3.034, 5.487, 8.374], [4.698, 2.175, 10.294], [7.544, 6.204, 7.097], [8.847, 7.034, 10.737], [8.376, 9.32, 8.338], [4.627, 2.144, 11.929], [6.902, 4.084, 11.861], [3.107, 3.1, 7.484], [0.102, 6.146, 7.319], [7.594, 2.522, 5.925], [7.888, 10.376, 6.058], [6.664, 5.679, 11.424], [9.104, 5.886, 6.79], [1.35, 9.315, 8.519], [0.356, 6.494, 14.843], [9.785, 0.396, 10.356], [1.085, 7.358, 11.208], [2.081, 4.222, 8.019], [1.308, 1.248, 7.794], [0.946, 4.78, 7.012], [2.177, 1.953, 5.411], [3.09, 8.562, 12.678], [8.712, 1.345, 8.118], [0.483, 0.959, 11.354], [7.343, 9.203, 7.058], [6.665, 4.953, 6.517], [0.668, 2.646, 11.614], [1.139, 9.95, 5.931], [5.188, 0.674, 12.297], [3.694, 5.354, 9.886], [8.544, 0.18, 9.242], [5.803, 9.532, 7.449], [6.145, 2.661, 7.988], [0.892, 7.412, 6.669], [7.179, 6.339, 8.676], [2.31, 9.99, 15.353], [1.116, 3.521, 9.119], [1.093, 3.884, 10.658], [2.012, 0.276, 8.906], [4.918, 3.121, 5.673], [2.647, 4.423, 10.895], [10.025, 1.533, 5.829], [2.841, 6.056, 13.091], [6.622, 10.06, 14.719], [5.044, 4.55, 9.528], [3.613, 2.255, 6.184], [3.98, 6.723, 10.592], [0.482, 0.41, 12.843], [1.986, 9.552, 22.74], [8.992, 7.881, 23.871], [0.253, 5.444, 22.262], [1.804, 7.004, 18.414], [8.993, 2.523, 21.619], [3.581, 0.385, 19.419], [9.001, 4.455, 22.768], [0.232, 0.28, 19.399], [5.525, 7.773, 20.186], [7.242, 6.636, 23.999], [0.366, 1.349, 17.58], [7.227, 1.035, 21.455], [5.49, 1.489, 23.445], [0.256, 8.892, 20.444], [7.254, 8.785, 20.529], [0.22, 6.206, 20.351], [1.87, 2.538, 15.225], [3.782, 3.865, 17.092], [3.733, 0.153, 23.278], [7.234, 0.153, 23.289], [5.489, 7.889, 23.864], [3.657, 6.249, 20.401], [3.824, 3.628, 20.894], [5.049, 6.597, 18.466], [3.742, 1.087, 21.471], [3.744, 9.075, 24.581], [3.81, 8.94, 20.33], [8.992, 1.485, 23.461], [8.803, 8.246, 16.758], [9.098, 2.592, 17.54], [3.974, 4.781, 18.928], [3.753, 5.448, 22.261], [9.021, 9.439, 18.634], [1.991, 1.489, 23.443], [7.22, 6.218, 20.217], [1.981, 6.982, 22.064], [7.371, 5.295, 18.253], [5.383, 1.369, 19.53], [0.721, 7.593, 13.7], [0.397, 4.972, 14.211], [1.977, 2.534, 21.627], [5.503, 4.461, 22.758], [9.161, 6.834, 18.291], [0.232, 0.151, 23.288], [5.483, 6.981, 22.058], [3.742, 6.634, 24.002], [9.359, 2.22, 15.502], [0.238, 9.071, 24.589], [9.333, 6.648, 15.434], [2.074, 8.533, 16.713], [7.232, 9.074, 24.589], [7.721, 4.107, 16.629], [2.002, 4.459, 22.759], [0.243, 6.63, 24.008], [7.253, 3.53, 21.225], [7.257, 5.445, 22.26], [0.251, 3.508, 21.253], [1.936, 1.522, 19.761], [9.126, 1.591, 19.608], [5.491, 9.554, 22.729], [2.002, 2.759, 17.195], [4.142, 8.1, 16.487], [0.381, 5.417, 18.41], [9.011, 7.81, 20.133], [5.551, 2.467, 21.566], [1.988, 7.884, 23.869], [0.256, 4.001, 16.984], [5.846, 4.041, 18.733], [0.23, 0.96, 21.454], [8.995, 6.978, 22.063], [8.986, 9.548, 22.743], [2.014, 7.864, 20.16], [8.942, 4.162, 14.821], [0.285, 0.581, 15.02], [2.194, 3.879, 13.587], [6.883, 7.036, 16.967], [9.045, 4.297, 18.86], [7.427, 1.468, 17.593], [3.489, 1.279, 17.604], [7.983, 4.009, 13.007], [1.988, 9.59, 18.597], [4.83, 7.247, 12.375], [5.451, 2.206, 17.15], [6.845, 9.989, 11.863], [6.449, 8.051, 10.926], [7.76, 0.025, 13.672], [1.978, 4.223, 18.879], [7.378, 9.351, 15.962], [0.021, 9.126, 16.285], [3.802, 10.39, 13.877], [7.287, 0.221, 19.342], [5.473, 0.63, 15.245]]}, "structure_after_r2SCAN": {"cell_angstrom": [10.5, 10.5, 30.0], "elements": "Si O Si O O O O Si Si Si O Si Si O O O O O Si O O O Si Si O O Si O O Si Si O Si O O O O O Si O O Si O O O O O Si Si O O O O Si Si O O O O O O Si Si O O O O Si O Si O O O Hf Hf O Hf Hf O Hf Hf O O O O O O O O O Hf Hf Hf O O O O O O O Hf Hf Hf Hf O O O O Hf O O O Hf O O Hf O O O O O Hf O O O O O Hf O O O O Hf O Hf Hf Hf Hf O O O O O Hf Lu Gd Lu O O O O O O Lu Gd Lu O O O O O Lu Lu O", "tags": "11111001000011011001110101010110000100111000010100101100000111001011101122211121121121111122211112121112121211111212221211212212111211111211122111111111111111111111", "positions_angstrom": [[7.256, 6.715, 10.305], [-0.048, 4.94, 11.011], [1.949, 7.235, 12.638], [3.271, 2.043, 12.791], [1.834, 0.675, 10.437], [4.228, 0.771, 6.358], [3.615, 0.023, 8.712], [10.333, 6.477, 10.489], [8.544, 1.323, 6.473], [1.654, 8.799, 6.978], [7.317, 7.693, 6.455], [6.32, 3.353, 6.51], [5.293, 7.547, 17.063], [5.474, 3.359, 12.408], [10.498, 6.438, 8.899], [5.558, 8.795, 18.122], [7.103, 3.252, 10.376], [3.289, 8.769, 6.809], [4.272, 9.977, 7.327], [7.223, 0.378, 10.084], [1.014, 6.292, 16.11], [5.592, 8.84, 13.627], [1.027, 1.058, 6.189], [5.737, 3.069, 9.488], [3.034, 5.487, 8.374], [4.665, 2.122, 10.26], [7.544, 6.204, 7.097], [8.814, 6.983, 10.76], [8.376, 9.32, 8.338], [4.615, 2.029, 11.888], [6.885, 3.994, 11.811], [3.107, 3.1, 7.484], [0.102, 6.146, 7.319], [7.594, 2.522, 5.925], [7.888, 10.376, 6.058], [6.64, 5.599, 11.416], [9.104, 5.886, 6.79], [1.35, 9.315, 8.519], [0.176, 6.228, 14.713], [9.788, 0.398, 10.324], [1.031, 7.247, 11.266], [2.081, 4.222, 8.019], [1.308, 1.248, 7.794], [0.946, 4.78, 7.012], [2.177, 1.953, 5.411], [3.067, 8.432, 12.653], [8.712, 1.345, 8.118], [0.489, 0.925, 11.312], [7.343, 9.203, 7.058], [6.665, 4.953, 6.517], [0.684, 2.603, 11.615], [1.139, 9.95, 5.931], [5.135, 0.539, 12.226], [3.666, 5.333, 9.889], [8.544, 0.18, 9.242], [5.803, 9.532, 7.449], [6.145, 2.661, 7.988], [0.892, 7.412, 6.669], [7.179, 6.339, 8.676], [2.212, 9.745, 15.228], [1.109, 3.483, 9.093], [1.062, 3.844, 10.628], [2.012, 0.276, 8.906], [4.918, 3.121, 5.673], [2.607, 4.394, 10.879], [10.025, 1.533, 5.829], [2.853, 5.917, 13.091], [6.529, 9.896, 14.587], [5.011, 4.514, 9.559], [3.613, 2.255, 6.184], [3.938, 6.701, 10.598], [0.488, 0.273, 12.748], [1.845, 9.191, 22.404], [8.851, 7.52, 23.534], [0.112, 5.083, 21.926], [1.902, 6.646, 18.207], [8.848, 2.172, 21.309], [3.456, 0.104, 19.114], [8.861, 4.094, 22.431], [0.086, -0.038, 19.11], [5.386, 7.471, 19.901], [7.102, 6.275, 23.662], [0.22, 1.067, 17.329], [7.093, 0.684, 21.136], [5.349, 1.128, 23.108], [0.139, 8.557, 20.106], [7.12, 8.449, 20.205], [0.076, 5.884, 20.008], [1.665, 2.251, 15.012], [3.548, 3.698, 16.716], [3.592, -0.208, 22.941], [7.093, -0.208, 22.953], [5.349, 7.528, 23.528], [3.559, 5.943, 20.123], [3.651, 3.295, 20.584], [4.887, 6.361, 18.178], [3.59, 0.749, 21.16], [3.604, 8.714, 24.244], [3.681, 8.648, 20.054], [8.852, 1.124, 23.124], [8.643, 7.962, 16.523], [8.937, 2.299, 17.34], [3.752, 4.59, 18.561], [3.612, 5.087, 21.924], [8.871, 9.134, 18.36], [1.851, 1.128, 23.106], [7.071, 5.891, 19.916], [1.84, 6.621, 21.727], [7.214, 5.005, 17.981], [5.251, 1.066, 19.272], [0.796, 7.429, 13.797], [0.316, 4.765, 14.006], [1.847, 2.201, 21.319], [5.362, 4.1, 22.421], [9.011, 6.532, 17.993], [0.091, -0.21, 22.951], [5.342, 6.62, 21.722], [3.601, 6.273, 23.665], [9.163, 1.928, 15.325], [0.097, 8.71, 24.253], [9.11, 6.396, 15.141], [1.913, 8.237, 16.492], [7.091, 8.713, 24.253], [7.505, 3.803, 16.384], [1.861, 4.098, 22.423], [0.102, 6.269, 23.671], [7.109, 3.176, 20.912], [7.117, 5.084, 21.924], [0.111, 3.145, 20.96], [1.79, 1.184, 19.47], [8.993, 1.265, 19.322], [5.351, 9.193, 22.392], [1.844, 2.482, 16.963], [3.97, 7.786, 16.181], [0.286, 5.2, 18.024], [8.894, 7.48, 19.838], [5.404, 2.126, 21.234], [1.848, 7.523, 23.533], [0.042, 3.724, 16.693], [5.607, 3.828, 18.438], [0.075, 0.593, 21.136], [8.854, 6.617, 21.726], [8.845, 9.187, 22.407], [1.924, 7.566, 19.909], [8.897, 3.884, 14.712], [0.099, 0.298, 14.888], [2.135, 3.683, 13.53], [6.73, 6.779, 16.702], [8.865, 4.015, 18.575], [7.278, 1.195, 17.375], [3.359, 1.1, 17.36], [8.016, 3.866, 12.89], [1.879, 9.29, 18.282], [4.819, 7.149, 12.362], [5.354, 2.058, 16.854], [6.787, 9.884, 11.762], [6.397, 7.965, 10.896], [7.7, -0.125, 13.579], [1.793, 3.924, 18.57], [7.25, 9.14, 15.814], [-0.104, 8.785, 16.099], [3.672, 10.251, 13.763], [7.135, -0.101, 19.04], [5.356, 0.442, 15.09]]}, "run_times": ["melt and quench of 2 cells with the learned potential PET-MAD, 64 runs (164 atoms): 4,223 to 5,994 s each on 4 vCPUs (AMD EPYC).", "r²SCAN relaxation in VASP, 128 runs (164 atoms): 2,207 to 19,687 s each on 16 vCPUs (AMD EPYC, Intel Xeon).", "HSE06 single point in VASP, 4 runs (164 atoms): 1,446 to 2,193 s each on 16 vCPUs (AMD EPYC)."]}